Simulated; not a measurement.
{"formula": "Na3Cd2Cl7", "space_group": "Cmc2_1", "property": "relaxed structure and formation energy", "method": {"name": "r²SCAN", "program": "dft", "known_error": "On oxides and halides in our tests, it missed measured formation enthalpies by 0.07 eV per atom and volumes by 1% on average. Its competing phases and elements may have used any of our builds. Put on one zero, their energies agreed within 0.13 meV per atom in nine of ten, but about one magnetic run in fifty ended in another state."}, "notes": ["A learned potential took the relaxation's first steps, and DFT finished it. No distortion of lower symmetry was looked for, except any that an order of spins or orbitals brings, so the crystal may be unstable against one.", "The hull is built from a list of measured and predicted phases of these elements, in the same method. Most of those were relaxed by a learned potential and then loosely by DFT, which in a few left the potential's cell as it was.", "A label such as Na1 counts that element's sites, in the structure's order.", "The formation energy is relative to bcc Na, hcp Cd and Cl₂ molecules.", "Our list of phases has no other structure of this formula, so none was compared.", "The gap of a halide in r²SCAN is typically 25 to 35% too narrow, by our tests."], "structure": {"cell": {"a": 23.464, "b": 6.773, "c": 7.24}, "sites": [["Na", "4a", 0, 0.2245, 0], ["Na", "8b", 0.1918, 0.2501, 0.1828], ["Cd", "8b", 0.1049, 0.2477, 0.5897], ["Cl", "4a", 0, 0.385, 0.6381], ["Cl", "8b", 0.0752, 0.0728, 0.2715], ["Cl", "8b", 0.1337, 0.4353, 0.8953], ["Cl", "8b", 0.2068, 0.1196, 0.54]], "relaxed_in": "r²SCAN", "before_relaxation": {"source": "a calculated one from the Alexandria database", "space_group": "Cmc2_1", "cell": {"a": 23.732, "b": 6.897, "c": 7.304}, "sites": [["Na", "4a", 0, 0.2271, 0], ["Na", "8b", 0.1915, 0.2453, 0.1745], ["Cd", "8b", 0.105, 0.2474, 0.5857], ["Cl", "4a", 0, 0.3818, 0.6349], ["Cl", "8b", 0.0756, 0.0713, 0.266], ["Cl", "8b", 0.1336, 0.4383, 0.8901], ["Cl", "8b", 0.2067, 0.1233, 0.5353]]}}, "values": {"formation_energy_eV_per_atom": -1.721, "energy_above_hull_meV_per_atom": 21, "cohesive_energy_eV_per_atom": 2.93, "band_gap_eV": 3.85, "gap_is_direct": true, "least_direct_gap_eV": 3.85, "density_g_per_cm3": 3.13, "volume_Å3_per_atom": 23.97, "magnetic_order": "none", "dimensions_of_bonding": 3, "is_polar": true, "nearest_neighbours_Å": {"Cd–Cl": 2.57, "Na–Cl": 2.73}, "neighbours": {"Na1": "8 Cl (6 at 2.83 to 3.15 and 2 at 3.53 Å)", "Na2": "6 Cl at 2.73 to 3.06 Å [NaCl₆ octahedron, uneven bonds, angles 76 to 111°]", "Cd": "6 Cl at 2.57 to 2.68 Å [CdCl₆ octahedron]", "Cl1": "2 Cd at 2.65 Å and 2 Na at 2.83 and 2.84 Å", "Cl2": "2 Cd at 2.63 and 2.68 Å and 3 Na (1 at 2.83, 1 at 3.06 and 1 at 3.15 Å)", "Cl3": "2 Cd at 2.64 and 2.65 Å and 3 Na (1 at 2.79, 1 at 2.96 and 1 at 3.53 Å)", "Cl4": "1 Cd at 2.57 Å and 3 Na (1 at 2.73, 1 at 2.74 and 1 at 2.76 Å)"}, "shortest_distances_of_other_pairs_Å": {"Na–Cd": 3.58}, "lowest_mixture_of_other_formulas": [{"formula": "Na6CdCl8", "space_group": "Fm-3m", "share_of_atoms": 0.625, "formation_energy_eV_per_atom": -1.96, "structure_is_from": "the Materials Project"}, {"formula": "CdCl2", "space_group": "R-3m", "share_of_atoms": 0.375, "formation_energy_eV_per_atom": -1.378, "structure_is_from": "the Materials Project"}], "energy_above_that_mixture_meV_per_atom": 21}, "notes_on_the_results": {"notes": ["Through its 8 Cl, Na1 shares faces with 2 Cd, edges with 4 Na and 4 Cd, and corners with 6 Na and 2 Cd. Through its 6 Cl, Na2 shares a face with 1 Cd, edges with 1 Na and 2 Cd, and corners with 10 Na (Na–Cl–Na 105 to 150°) and 2 Cd. Through its 6 Cl, Cd shares faces with 2 Na, edges with 4 Na, and corners with 3 Na and 5 Cd (Cd–Cl–Cd 136 to 140°).", "The relaxed crystal is itself among the listed phases, one from Alexandria.", "No moments survive from a start with parallel spins.", "The band gap is direct, at Γ."]}, "run_times": {"relaxation_and_ground_state": ["The learned potential PET-MAD, first guess at the structure, which DFT may not use (24 atoms): 46 s on 4 vCPUs (AMD EPYC).", "r²SCAN single point, 2 runs (24 atoms): 25 s (20 k-points, spin-polarised) and 84 s (72 k-points) on 4 vCPUs.", "r²SCAN relaxation (24 atoms, 20 k-points, 4 steps): 14 s on 16 vCPUs (AMD EPYC).", "r²SCAN single point with band energies, 2 runs (24 atoms, 20 k-points): 1.8 min (bands at 42 k-points) and 1.9 min (bands at 5 k-points) on 4 vCPUs.", "Together these used 29 vCPU-minutes."]}}